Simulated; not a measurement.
{"formula": "K2Pb(OH)6", "space_group": "R-3", "property": "point defect", "of": {"defect": "Pb vacancy"}, "method": {"name": "r²SCAN supercell at one k-point, searched from several starting structures in PBEsol, corrected for its size, and set against HSE06's band edges", "program": "VASP 6.6.1, with our DFT code for the band edges and the permittivity, and pydefect 0.10.1 for the correction"}, "notes": ["Charges from +2 to −4 were calculated, in a supercell of 105 atoms whose images lie 11.0 Å apart. There, at one mean-value k-point, away from Γ, VASP relaxed 21 defect structures with PBEsol, and then, with r²SCAN, the best at each charge that the defect held. A relaxation stops, often at its first step in the second functional, once it is predicted to gain under 4 meV more in the first or 8 meV in the second, and that gain is counted. One that runs out of steps may have up to 50 meV left. The size correction (after Kumagai and Oba) uses a static permittivity of 7.0 to 7.9 by axis.", "Only the nearest neighbours are listed, so longer bonds may be left out.", "The remaining notes are on the crystal's structure and ground state.", "The gap in r²SCAN is typically 20 to 30% too narrow, by our tests."], "caution": "Some of these results are doubtful; see the notes after them.", "structure": {"cell": {"a": 6.641, "c": 12.839}, "sites": [["K", "6c", 0, 0, 0.2875], ["Pb", "3a", 0, 0, 0], ["O", "18f", 0.0293, 0.4472, 0.762], ["H", "18f", 0.0018, 0.449, 0.1953]], "relaxed_in": "r²SCAN", "starting_structure": "a calculated one from the Materials Project"}, "values": {"stable_charges": null, "transition_levels": null, "formation_energy_with_fermi_level_at_valence_band_top_eV": null, "formation_energy_with_fermi_level_in_mid_gap_eV": null}, "ground_state": {"method": "r²SCAN", "program": "our DFT code", "energy_above_hull_meV_per_atom": 0, "magnetic_order": "none"}, "notes_on_the_results": {"notes": ["The band edges are HSE06's, by our DFT code, 3.8 eV apart. Aligned by the mean electrostatic potential, HSE06's valence-band top lies 0.69 eV below r²SCAN's, and its conduction-band bottom 0.31 eV above r²SCAN's, whose gap is 2.79 eV with the supercell's settings. These values leave out spin–orbit coupling, which hardly changes the ground state's gap. Unless it is said below, a deep level stays put while those edges move, so its depth changes by that edge's shift.", "The defect's levels aren't settled, since at a charge of +2, +1, −2 and −3 a run didn't finish or didn't settle.", "The study goes on without counting those runs of the defect, so none of the numbers below is settled. That leaves no calculated state at a charge of +2 and +1, though one there may be stable. It may lie far lower, so any formation energy below may be far too high, and any charge beyond those that were calculated is a guess. As the Fermi level rises through the gap, the defect's charge goes from 0 to −2, then −3, then −4. (0/−2) isn't settled: at a charge of −1, its hole might trap itself in so polar a crystal, and no distortion that would trap it was calculated. Whatever that state's energy, the charges 0 and −2 cross 2.92 eV above the valence-band top and 0.87 eV below the conduction-band bottom. The charge of 0 may not be stable at all, since the state at a charge of −1 may lie lower. (−2/−3) lies 3.30 eV above the valence-band top and 0.49 eV below the conduction-band bottom. (−3/−4) lies 3.37 eV above the valence-band top and 0.42 eV below the conduction-band bottom: its hole traps itself on a single O (one with 3 K and 1 Pb neighbours). That comes from the closed shell's own orbital, counted from the band edge, which avoids the self-interaction that spreads such a carrier. This level moves with that edge, so HSE06's shift is no part of its depth.", "At a charge of −4, its 6 nearest O (at first 2.18 Å away) move about 0.5 Å outwards, and its 6 nearest H (at first 2.64 Å away) move about 0.25 Å outwards. At a charge of −2, one H atom nearby moves 2.3 Å, into the empty site, and then has 2 O at 1.13 to 1.33 Å, and two O have formed a bond of 1.47 Å. At a charge of 0, one H atom nearby moves 2.7 Å, into the empty site, and then has 1 O at 0.98 Å, and 3 atoms have between them formed 2 O–O bonds of 1.42 to 1.50 Å. At a charge of −3 the defect has the trapped hole. 83% of its orbital is on one O, with 6% on another O nearby. The first O's bond to Pb, of 2.08 Å, lengthens by 0.14 Å, and its 3 bonds to K, of 2.74 to 3.15 Å, lengthen by between 0.00 and 0.16 Å.", "Formation energy, not settled: 4.51 eV with the Fermi level in mid-gap (4.51 eV at the valence-band top and 1.86 eV at the conduction-band bottom), with a chemical potential, counted from the element at 0 K, of −1.62 eV for Pb, in equilibrium with solid KOH·H₂O from the Materials Project and solid PbO from the Materials Project. By these energies the crystal can't form from H₂ and O₂ at 1000 K and 1 bar (−0.71 eV for H and −1.10 eV for O), so the growth that needs the least of those gases is taken, whether or not it is the best.", "At a charge of −3 the defect can capture an electron from the conduction-band bottom, which frees 0.42 eV. Its luminescence isn't settled, since its levels aren't, so these numbers are only for information. The atoms then move, by 3.7 amu^½ Å in mass-weighted distance, and give 1.12 eV to phonons, which is more than that, so it gives off no light. Of that relaxation, 0.38 eV is the correction for the cell's size, mostly for the ions' polarisation beyond it. The motion and its forces are only those within the cell. By the forces that set off that motion, the phonons' mean energy is 121 meV, and so the Huang–Rhys factor is 9.2. The two states' parabolas cross 0.11 eV up, which is the classical barrier to capture without light. Any error in HSE06's gap passes into these energies.", "At a charge of +2, +1, 0, −1, −2 and −3 at least one starting structure didn't settle, or rearranged the whole cell, and is left out. At a charge of −2 or above, the vacancy's holes can bond the anions around it in many ways. So further starting structures brought those anions together, or moved one towards the empty site. The most promising new structures, if any, were also relaxed in r²SCAN, and count where it finds them clearly lower. A still lower one isn't ruled out.", "These further numbers aren't settled. With a calculated band mass of 5.2 free-electron masses, a hydrogen-like model would bind the hole at a charge of −1 by roughly 5.4 eV, though it doesn't hold for so tight an orbit."], "on_the_method": {"known_error": "This sort of defect wasn't checked systematically, but donors' levels deeper than 0.1 eV were 0.4 eV from measured ones on average, and anion vacancies' 0.6 eV; formation energies were 0.5 eV off for Schottky and Frenkel pairs, nearly all in halides, and a like calculation of neutral oxygen vacancies was 0.8 eV off."}}, "run_times": {"this_property": ["Our DFT code, r²SCAN single point (15 atoms, 4×4×4 k-mesh): 5 s on 4 vCPUs (Intel Xeon).", "Our DFT code, HSE06 single point (15 atoms, 4×4×4 k-mesh): 23 s on 16 vCPUs (Intel Xeon).", "Our DFT code, r²SCAN single point with band energies (15 atoms, 5×5×5 k-mesh, bands at 4 k-points): 9 s on 4 vCPUs (Intel Xeon).", "Our DFT code, r²SCAN DFPT Γ-point phonons, permittivity and Born charges with their ground state (15 atoms, 80 k-points, further k-points of its own for the field's response): 22 s on 16 vCPUs (AMD EPYC).", "pydefect, finite-size charge corrections, 18 runs: 2 to 4 s each on 4 vCPUs, summing to 49 s.", "Its runs, timed or not, include those on the perfect crystal, and any on an element, but not those behind its hull of competing phases."]}}